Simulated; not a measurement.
{"material": "amorphous SiO₂/largely crystalline HfO₂ with an oxide layer of Ce, at 10.9×10¹⁴ cations/cm²", "family": "thinner and thicker dipole layers between amorphous silica and largely crystalline hafnia", "design": {"dopant": "Ce", "codopant": null, "share": 50, "cations": 12}, "added_cations_1e14_per_cm2": {"Ce": 10.88}, "method": "Learned potentials made this structure. NEP89 quenched the two films, and PET-MAD relaxed them, and then, with every mass set to 25 u, melted the middle of the stack at 5000 K, held it at 3200 K for 4.5 ps, cooled it to 1400 K in 9 ps and then to 100 K, and relaxed it. r²SCAN at 500 eV (PAW, Γ point, dipole correction) then relaxed it for up to 12 steps, towards 0.12 eV/Å. Atoms tagged 0 stayed where the potentials put them, and those tagged 2 moved as one body. The undoped stacks' and crystalline oxides' values were calculated beforehand in the DFT code, with the same PAW files. A threshold shift is the vacuum step of a blank, which is the same stack with a layer of HfO₂, less this stack's. The blank's layer has as many cations as this one. What HSE06 adds to the blank is taken from a blank with eight. No cell was tested for whether bonds still join the silica to the hafnia.", "check_against_measurements": "At this dose the method failed its check. With La, Al and Y, mean shifts from the blank were 0.37 V off, where predicting no shift gives 0.29, though the three came out in the measured order. From the stack with no layer, which wasn't the check's zero, they were 0.20 V off. The measured values were interpolated or scaled from other doses, and the other elements and quantities are unchecked at this one. No measured shift was compared for Ce.", "limits": "There is no silicon channel, gate metal or fixed charge, and the layer was put at the interface by hand. The potentials have no explicit long-range electrostatics. PET-MAD's energies favour large dipoles more than r²SCAN's do, so it probably exaggerates differences between layers. The slab's free faces can set its gap. The melt's height is fixed by an assumed volume for each oxide, which the added thickness mostly repeats.", "note": "This is one small glass. Its step scatters from glass to glass by 0.6 to 1.2 V, depending on the layer, so only the mean of many is a prediction. A state's shares are as the DFT code divides it among the atoms, and another division would give other shares.", "zero_of_the_shifts": "The blank only adds HfO₂ to HfO₂, which should shift nothing, yet its vacuum step lies 0.41 ± 0.05 V from that of the stack with no layer, for an unknown cause. So the zero of these shifts is unsure by about that much, and those from the blank were mostly more negative than the measured ones.", "threshold_shift_of_all_cells_V": {"mean": -0.742, "standard_error": 0.063, "cells": 125, "mean_from_the_stack_with_no_layer": -0.341}, "r2SCAN": {"vacuum_step_hafnia_less_silica_eV": -0.472, "slab_gap_eV": 1.17, "highest_filled_state_shares": {"O": 0.94, "Si": 0.0, "Hf": 0.06, "Ce": 0.01}, "lowest_empty_state_shares": {"O": 0.03, "Si": 0.0, "Hf": 0.0, "Ce": 0.97}, "threshold_shift_V": -0.785, "largest_force_left_eV_per_angstrom": 0.096, "dopants": {"Ce": {"effective_coordination_number": 5.28, "oxygen_bond_angstrom": 2.234, "share_of_its_oxygens_on_Si": 0.4, "share_of_its_oxygens_on_Hf": 0.62}}, "Si_O_Si_bridges": 38, "oxygens_on_one_Si": 21, "O_O_bonds": 0}, "HSE06_on_that_structure": {"vacuum_step_hafnia_less_silica_eV": -0.454, "slab_gap_eV": 2.585}, "structure_from_the_learned_potentials": {"cell_angstrom": [10.5, 10.5, 31.0], "elements": "O Si Si O O Si Si O O Si O O Si O O O O O Si O O O O O O O O O Si O O Si O O O Si Si O O O Si O O O Si O O Si O O Si Si Si O Si O O O O Si O O Si Si Si O Si Si O O O O Hf Hf O Hf Hf O O O Hf Hf O O O O O O O O O O Hf O O O Hf Hf Hf O O O O O O Hf O Hf O O O O O O O O O Hf Hf Hf O O O Hf O O O Hf O O Hf Hf Hf O O Hf O O Hf O O Hf O Hf O O O Ce Ce Ce O O Ce Ce O O O O O O Ce O O Ce Ce O O O Ce Ce O O O Ce O O O Ce O O", "tags": "100010111110100100110000101010101110111100001000010111000110101000100110121112112212122212122221121221112221121211222221211111121211212222111122111111111111111111111111111111111111", "positions_angstrom": [[10.43, 0.137, 9.93], [2.773, 7.508, 6.08], [5.548, 6.995, 6.884], [3.584, 1.217, 7.825], [5.822, 4.203, 10.631], [3.217, 6.475, 8.59], [9.86, 5.044, 10.592], [2.918, 4.533, 11.809], [3.23, 0.337, 10.508], [8.227, 0.76, 13.44], [7.607, 2.584, 9.27], [2.497, 7.604, 7.679], [1.924, 3.364, 11.27], [8.548, 8.969, 5.922], [0.393, 4.509, 6.658], [2.029, 7.047, 12.255], [6.854, 7.806, 7.396], [10.115, 5.268, 9.021], [3.55, 1.557, 9.428], [9.828, 0.86, 13.154], [9.142, 8.653, 8.492], [6.147, 5.694, 6.122], [2.276, 0.732, 5.692], [8.913, 0.657, 7.459], [0.412, 3.897, 11.049], [10.33, 0.14, 5.315], [2.481, 2.715, 9.854], [8.212, 4.478, 7.366], [0.703, 7.628, 11.484], [4.796, 1.503, 5.542], [8.19, 0.048, 14.912], [2.027, 4.667, 6.612], [8.301, 4.824, 10.759], [10.164, 6.41, 11.412], [5.067, 1.987, 9.749], [0.05, 9.358, 8.913], [6.072, 3.204, 9.387], [4.747, 1.373, 12.509], [7.463, 8.132, 10.76], [3.117, 6.605, 10.138], [6.69, 4.342, 6.823], [7.545, 0.778, 5.198], [4.416, 7.71, 5.928], [2.776, 3.269, 6.202], [7.022, 9.669, 10.952], [5.593, 3.934, 7.965], [2.401, 5.958, 5.644], [9.656, 5.201, 7.474], [9.346, 6.672, 6.863], [7.641, 10.255, 12.314], [8.824, 0.057, 5.927], [8.036, 5.708, 14.488], [3.24, 6.138, 11.679], [0.85, 8.306, 9.979], [1.202, 10.078, 6.02], [2.55, 5.073, 8.1], [4.798, 6.534, 8.244], [4.721, 6.365, 12.211], [7.166, 5.396, 13.143], [6.364, 1.635, 5.956], [8.029, 8.836, 20.32], [6.475, 1.238, 7.538], [6.974, 8.766, 19.012], [3.366, 1.736, 6.309], [7.773, 1.135, 8.521], [0.888, 9.844, 7.61], [4.22, 10.489, 11.856], [8.456, 7.984, 7.188], [6.737, 3.186, 5.71], [3.282, 9.703, 12.918], [7.468, 0.028, 9.653], [1.851, 8.677, 5.426], [8.116, 3.788, 21.608], [4.532, 2.19, 25.376], [9.98, 9.825, 16.872], [1.0, 10.431, 18.059], [0.997, 9.209, 21.359], [2.78, 1.042, 25.8], [6.7, 5.269, 18.322], [0.712, 5.947, 19.609], [2.778, 10.108, 24.272], [6.284, 10.106, 24.27], [2.52, 1.375, 17.756], [4.531, 3.443, 23.794], [9.242, 2.02, 21.548], [6.283, 8.733, 25.741], [9.781, 8.732, 25.752], [8.042, 8.695, 23.789], [0.72, 8.74, 19.295], [2.779, 6.294, 25.801], [4.739, 3.957, 19.852], [4.531, 0.718, 23.985], [9.779, 4.852, 24.276], [8.031, 5.971, 23.981], [6.282, 1.041, 25.799], [3.765, 3.602, 17.112], [7.905, 0.437, 21.187], [4.531, 7.441, 25.372], [5.599, 5.882, 20.024], [1.023, 8.695, 23.789], [8.033, 3.445, 23.792], [2.762, 4.733, 22.153], [0.817, 0.538, 20.044], [1.376, 7.986, 15.123], [1.03, 0.722, 23.983], [2.778, 4.854, 24.279], [4.53, 5.968, 23.986], [3.057, 3.05, 18.903], [5.996, 9.956, 19.841], [6.282, 3.483, 25.747], [2.77, 9.944, 22.152], [8.033, 0.722, 23.98], [8.069, 2.832, 16.365], [8.82, 3.806, 19.689], [1.03, 3.444, 23.796], [2.777, 8.734, 25.74], [6.281, 6.293, 25.799], [8.033, 2.188, 25.374], [6.281, 4.855, 24.276], [10.223, 2.246, 19.76], [4.532, 8.693, 23.789], [7.784, 6.115, 20.785], [5.788, 7.632, 18.812], [3.036, 9.198, 15.06], [10.08, 5.147, 17.225], [6.209, 4.576, 22.053], [2.178, 7.486, 21.203], [8.033, 7.441, 25.372], [3.555, 9.187, 19.664], [9.777, 3.481, 25.75], [9.94, 3.622, 16.084], [1.147, 5.726, 21.552], [1.028, 7.442, 25.373], [3.909, 1.577, 20.001], [9.778, 6.289, 25.801], [9.781, 10.103, 24.274], [9.781, 1.038, 25.801], [1.028, 5.969, 23.985], [4.598, 9.092, 21.45], [1.224, 3.151, 15.394], [9.562, 9.862, 22.107], [8.349, 7.724, 21.92], [2.781, 3.483, 25.752], [1.03, 2.188, 25.378], [1.357, 3.388, 19.823], [10.29, 1.879, 17.689], [9.825, 4.791, 22.176], [2.888, 2.031, 15.363], [10.169, 9.018, 14.846], [2.344, 7.398, 18.822], [4.707, 8.024, 15.704], [6.871, 5.372, 15.63], [0.928, 0.322, 11.884], [8.162, 0.821, 17.146], [4.916, 3.233, 14.774], [2.514, 9.248, 17.254], [8.501, 0.812, 19.311], [0.169, 8.787, 12.496], [10.218, 7.399, 21.765], [4.105, 0.332, 15.758], [5.725, 3.236, 12.923], [6.315, 9.991, 22.236], [5.407, 9.633, 11.168], [4.482, 0.039, 18.194], [6.465, 7.41, 16.504], [8.136, 7.74, 18.104], [6.726, 2.118, 21.404], [5.368, 7.319, 21.422], [6.72, 6.216, 11.214], [4.72, 2.822, 21.656], [8.345, 7.284, 14.832], [6.707, 9.594, 17.526], [1.557, 0.122, 14.841], [9.092, 5.894, 18.89], [7.489, 2.184, 13.356], [3.76, 6.032, 19.06], [5.996, 1.7, 17.69], [5.96, 3.697, 16.928], [1.9, 2.194, 12.38], [9.294, 4.722, 14.57]]}, "structure_after_r2SCAN": {"cell_angstrom": [10.5, 10.5, 31.0], "elements": "O Si Si O O Si Si O O Si O O Si O O O O O Si O O O O O O O O O Si O O Si O O O Si Si O O O Si O O O Si O O Si O O Si Si Si O Si O O O O Si O O Si Si Si O Si Si O O O O Hf Hf O Hf Hf O O O Hf Hf O O O O O O O O O O Hf O O O Hf Hf Hf O O O O O O Hf O Hf O O O O O O O O O Hf Hf Hf O O O Hf O O O Hf O O Hf Hf Hf O O Hf O O Hf O O Hf O Hf O O O Ce Ce Ce O O Ce Ce O O O O O O Ce O O Ce Ce O O O Ce Ce O O O Ce O O O Ce O O", "tags": "100010111110100100110000101010101110111100001000010111000110101000100110121112112212122212122221121221112221121211222221211111121211212222111122111111111111111111111111111111111111", "positions_angstrom": [[10.412, 0.14, 9.899], [2.773, 7.508, 6.08], [5.548, 6.995, 6.884], [3.584, 1.217, 7.825], [5.677, 4.208, 10.573], [3.217, 6.475, 8.59], [9.649, 5.066, 10.541], [2.531, 4.637, 11.607], [3.082, 0.373, 10.446], [8.023, 1.128, 13.144], [7.555, 2.566, 9.309], [2.497, 7.604, 7.679], [1.623, 3.377, 11.178], [8.548, 8.969, 5.922], [0.393, 4.509, 6.658], [1.905, 7.18, 12.204], [6.854, 7.806, 7.396], [10.115, 5.268, 9.021], [3.419, 1.601, 9.406], [9.55, 1.261, 12.645], [9.142, 8.653, 8.492], [6.147, 5.694, 6.122], [2.276, 0.732, 5.692], [8.913, 0.657, 7.459], [0.057, 3.778, 11.005], [10.33, 0.14, 5.315], [2.277, 2.712, 9.797], [8.212, 4.478, 7.366], [0.52, 7.647, 11.454], [4.796, 1.503, 5.542], [8.06, 0.491, 14.65], [2.027, 4.667, 6.612], [8.057, 5.109, 10.445], [10.099, 6.339, 11.428], [4.943, 2.023, 9.739], [0.05, 9.358, 8.913], [6.014, 3.176, 9.373], [4.603, 1.43, 12.409], [7.368, 8.208, 10.836], [3.241, 6.7, 10.143], [6.69, 4.342, 6.823], [7.545, 0.778, 5.198], [4.416, 7.71, 5.928], [2.776, 3.269, 6.202], [6.868, 9.736, 10.922], [5.593, 3.934, 7.965], [2.401, 5.958, 5.644], [9.656, 5.201, 7.474], [9.346, 6.672, 6.863], [7.37, 10.437, 12.262], [8.824, 0.057, 5.927], [7.608, 5.941, 14.256], [3.045, 6.172, 11.667], [0.785, 8.254, 9.945], [1.202, 10.078, 6.02], [2.55, 5.073, 8.1], [4.798, 6.534, 8.244], [4.488, 6.119, 12.331], [6.986, 5.713, 12.785], [6.364, 1.635, 5.956], [7.392, 9.092, 20.052], [6.475, 1.238, 7.538], [6.389, 9.046, 18.709], [3.366, 1.736, 6.309], [7.773, 1.135, 8.521], [0.888, 9.844, 7.61], [4.068, 10.548, 11.782], [8.456, 7.984, 7.188], [6.737, 3.186, 5.71], [3.068, 9.778, 12.804], [7.396, 0.008, 9.606], [1.851, 8.677, 5.426], [7.472, 4.09, 21.266], [3.865, 2.53, 25.028], [9.468, 10.024, 16.638], [0.439, 10.714, 17.813], [0.341, 9.55, 21.072], [2.114, 1.381, 25.453], [6.056, 5.616, 17.942], [0.153, 6.246, 19.344], [2.112, 10.447, 23.925], [5.617, 10.445, 23.924], [1.952, 1.649, 17.414], [3.865, 3.782, 23.447], [8.619, 2.35, 21.24], [5.617, 9.073, 25.394], [9.115, 9.072, 25.405], [7.376, 9.034, 23.442], [0.126, 9.04, 19.024], [2.113, 6.634, 25.454], [4.175, 4.203, 19.499], [3.865, 1.058, 23.638], [9.112, 5.192, 23.93], [7.364, 6.31, 23.634], [5.616, 1.38, 25.452], [3.22, 3.847, 16.765], [7.283, 0.737, 20.886], [3.864, 7.78, 25.025], [4.994, 6.151, 19.741], [0.357, 9.034, 23.442], [7.367, 3.784, 23.445], [2.117, 5.069, 21.814], [0.228, 0.844, 19.78], [0.877, 8.097, 15.008], [0.364, 1.061, 23.636], [2.111, 5.193, 23.932], [3.863, 6.307, 23.639], [2.48, 3.33, 18.554], [5.434, 10.264, 19.489], [5.616, 3.822, 25.4], [2.135, 10.29, 21.814], [7.367, 1.061, 23.633], [7.528, 3.101, 16.128], [8.188, 4.074, 19.332], [0.364, 3.783, 23.449], [2.11, 9.073, 25.393], [5.614, 6.632, 25.452], [7.367, 2.528, 25.027], [5.614, 5.194, 23.929], [9.619, 2.53, 19.475], [3.866, 9.032, 23.442], [7.146, 6.335, 20.448], [5.196, 7.913, 18.532], [2.541, 9.322, 14.879], [9.565, 5.365, 17.01], [5.534, 4.88, 21.702], [1.57, 7.826, 20.948], [7.366, 7.78, 25.025], [2.98, 9.464, 19.368], [9.11, 3.82, 25.403], [9.442, 3.825, 15.895], [0.516, 6.097, 21.296], [0.361, 7.781, 25.026], [3.314, 1.851, 19.65], [9.111, 6.628, 25.454], [9.115, 10.442, 23.927], [9.114, 1.377, 25.454], [0.362, 6.309, 23.638], [3.955, 9.366, 21.175], [0.684, 3.318, 15.121], [8.936, 10.234, 21.785], [7.642, 7.941, 21.626], [2.114, 3.823, 25.404], [0.364, 2.527, 25.031], [0.758, 3.66, 19.405], [9.723, 2.114, 17.394], [9.167, 5.132, 21.824], [2.393, 2.26, 15.042], [9.663, 9.098, 14.673], [1.768, 7.698, 18.554], [4.093, 8.139, 15.543], [6.322, 5.549, 15.23], [0.796, 0.358, 11.922], [7.625, 1.042, 16.853], [4.434, 3.354, 14.559], [1.932, 9.538, 16.97], [7.95, 1.072, 19.021], [-0.126, 8.813, 12.379], [9.522, 7.73, 21.426], [3.549, 0.507, 15.495], [5.351, 3.46, 12.76], [5.611, 10.374, 21.891], [5.24, 9.635, 11.096], [3.933, 0.312, 17.889], [5.908, 7.532, 16.31], [7.562, 7.99, 17.839], [6.116, 2.436, 21.038], [4.864, 7.636, 21.132], [6.366, 6.369, 10.907], [4.094, 3.077, 21.339], [7.869, 7.502, 14.694], [6.158, 9.814, 17.182], [1.026, 0.185, 14.33], [8.572, 6.178, 18.656], [7.212, 2.512, 13.052], [3.164, 6.281, 18.802], [5.453, 1.911, 17.359], [5.43, 3.919, 16.661], [1.786, 2.301, 12.374], [8.862, 4.967, 14.391]]}, "run_times": ["melt and quench of 2 cells with the learned potential PET-MAD, 64 runs (180 atoms): 2,544 to 5,465 s each on 4 vCPUs (AMD EPYC, Intel Xeon).", "r²SCAN relaxation, 127 runs (180 atoms): 558 to 12,392 s each on 16 vCPUs (AMD EPYC, Intel Xeon).", "HSE06 single point, 4 runs (180 atoms): 775 to 987 s each on 16 vCPUs (AMD EPYC, Intel Xeon)."]}